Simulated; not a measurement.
{"title": "A matched pair for the selective deposition of Mo: MoCl₅, with aniline as the inhibitor, on Cu(100) and on SiO₂", "precursor": "MoCl₅ [molybdenum pentachloride]", "inhibitor": "aniline", "series": ["Selective deposition: MoCl₅ [molybdenum pentachloride], after aniline, on two surfaces. The first is each member in turn, and the second is amorphous SiO₂ with 4.1 OH per nm²"], "method": "Plane-wave PAW DFT, on periodic slabs. Learned potentials quenched any glass and proposed the poses and paths, and r²SCAN+rVV10 refined the lowest, so it gives the structures, bond lengths and charges. The other functionals' energies are single points on those structures, with hybrids only where the slab has a gap. A lower pose or path may exist, and only a few sorts of first reaction were searched. On a layer those were up to three sorts at what is left of the surface, and one attack on the inhibitor.", "known_errors": "Such calculations failed our test of whether they predict a measured selectivity. A kinetic rule, which we fixed beforehand, turned their energies into a call of growth on one surface, on the other, or with no selectivity. It was right for 22 of 50 published cases (44%), where always saying “no selectivity” is right for 25. Of the 25 selective cases it got 6 and had 3 backwards, and it called 9 of the other 25 selective. Where all the functionals agreed it was right for 19 of 38. On 24 further cases it got 11, as does that same guess. This tests the slabs, the energies and that rule together, and says nothing of any one energy's accuracy. The simpler comparisons of rates that are given here weren't tested themselves, and neither they nor the methods' agreement should be read as a forecast of whether or where a film grows. Each surface is one small, ideal patch, which is taken to stay as it is. A rate is that of the most reactive site that was found, however scarce, so a face with few such sites can seem as reactive as one with many. Steps, grain boundaries, dirt, later reactions, the precursor's decomposition in the gas and the growth of nuclei are left out, so a ratio of first steps' rates isn't a film's selectivity. This method's transition states missed our check against measurements: r²SCAN+rVV10 put 18 of 19, mostly of small molecules on silicon and metals, lower against the gas than experiments do, and was off by 0.38 eV on average (76% of their mean size, or 3.7 decades in a rate at 250 °C), and rev-vdW-DF2 by 0.30 eV (59%). A second check judged r²SCAN+rVV10's mean errors by pass marks that we fixed beforehand. Its measurements are mostly of small molecules, and its desorptions mostly of weakly bound ones, near 200 K. The 55 free-energy barriers to desorption from metals were 22% off, mostly too high, which passes, but is no better than guessing one value for all (rev-vdW-DF2 was 30% off, mostly too low, and misses). Without Au and Ag r²SCAN+rVV10's error is 32%, which would miss. The 31 on bare oxides and graphite were 18% off, which passes (rev-vdW-DF2 was 29% off, and misses). The 20 prefactors of desorption were 1.5 decades off, mostly too high, which only just passes, but is no better than guessing one value for all. The 16 free-energy barriers to a first reaction on metals were 26% off, mostly too low, which misses (rev-vdW-DF2 was 26% off, mostly too low, and misses). The 14 free-energy barriers to a layer's decomposition on metals were 51% off, mostly too high, which misses, and is no better than guessing one value for all (rev-vdW-DF2 was 50% off, and misses). The worst was four times too high, in a perfect layer that left its fragments no free site, and 3 more layers gave no value. The 10 chances that a precursor reacts at a collision were 4.2 decades off, too high in 8, which misses, and is no better than guessing one value for all (rev-vdW-DF2 was 4.0 decades off, too high in 8, and misses). About half of those references are our estimates from the dose that saturates a face, whereas the calculation is for its best site. The 12 chances that H₂ or CH₄ reacts at a collision with a metal were 1.6 decades off, too high in 12, which passes (rev-vdW-DF2 was 1.0 decades off, too high in 10, and passes). The 43 full layers' densities were 27% off, which misses. On metals the outcome was right for 42 of 43 molecules that react on heating, and 18 of 27 that leave whole, which misses. Another 5 of its slowest cases hadn't ended. No rate was checked for a precursor of Mo, Ru or Hf, on a native oxide, or for any precursor on a layer. The SiO₂ slab isn't in its lowest form. The values here count from the slab as it was prepared, unless they say otherwise.", "definitions": "Energies are electronic ones, in eV, with no zero-point term. A binding energy, a top and a reaction energy count from the surface and the molecule apart, and are negative where they lie lower. A reaction's top is its highest saddle, or what stands in for one, and its products may lie higher still. Its barrier is that top above the whole molecule's bound state, as it's given. No barrier was searched between that state and the gas or a path's start, so the desorption barrier is taken as the binding's size. A reaction's values are those of the site where its path was followed, and its product may lie lower at another. A table of the fastest reaction's rates takes each method's own fastest at each temperature. But on a layer each reaction's way in from the gas was followed too, and gives the top where it's the harder step. A star marks what is bound to the surface, and ·H a molecule or ligand that has taken up a hydrogen.", "rates": {"about": "Rates are by transition-state theory, from each named method's energies on r²SCAN+rVV10's structures, with a value for each temperature. The spread is the range of the methods' logarithms. rev-vdW-DF2 and optB88-vdW are close kin, so their agreement shows little. Gases are ideal, with their translation, rigid rotation, symmetry number and spin. Calculated vibrations are r²SCAN+rVV10's harmonic ones, of the whole molecule and of the surface's light atoms that it engages. A small imaginary one counts as real, and any under 50 cm⁻¹ is raised to that. Vibrations from the clean face are r²SCAN+rVV10's harmonic ones for the same sort of state without the inhibitor, so they leave out any entropy that crowding takes. Estimated vibrations come from a rule of ours, which turns a gas's rigid motions into soft vibrations and is fitted to calculated ones, so their prefactors are only typical ones. On 919 calculated states, most of them outside that fit, it misses the free energy's thermal part by 12% on average (about 13-fold in a rate at 280 °C), and by far more with bulky ligands, so it's shifted to match a like calculated state where there is one. Every site is taken to cover 0.2 nm², to match the calculated one, to ignore its neighbours and to trap each molecule that strikes it while it's empty. Desorption follows from that by detailed balance. “At once” marks a constant over kT/h, about 10¹³ s⁻¹, where this theory fails and no spread is given. A reaction's rate is how fast an unreacted site is converted for good, if that were its only reaction. A product can fall back until its by-product leaves, or until a further step uses it up, which is assumed to take a second. Only the time that a site spends unreacted is counted, so a rate can exceed that step's. An H atom that splits off an arriving molecule on a metal is assumed not to return. The rate includes the wait for a molecule, so it can't exceed the collisions, and methods that all reach that limit may still differ on the barrier. Tunnelling, other conformers and a weakly bound molecule's free gliding are left out, so the spread isn't the whole error. These are single steps on an ideal face, and not rates of growth.", "celsius": [250, 400, 550], "pressures_Pa": {"precursor": 10, "inhibitor": 100}}, "surfaces": {"Cu(100)": {"is": "bare Cu(100)", "work_function_eV": {"r²SCAN+rVV10": 4.66}}, "SiO₂": {"is": "amorphous SiO₂ with 4.1 OH per nm²", "note": "This is one patch of 1.5 nm² of one glass, whose sites differ from each other and from other patches'. It has strained small rings, and hollows about 5 Å deep.", "slab's_band_edges_from_the_vacuum_eV": {"r²SCAN+rVV10": {"highest_filled": -8.15, "lowest_empty": -1.93}, "HSE06-D3(BJ)": {"highest_filled": -9.09, "lowest_empty": -1.75}}}}, "precursor_on_the_clean_surfaces": {"Cu(100)": {"cell": "1.01 nm², 64 atoms before the gas, 4×4 k-points and 510 eV", "whole_molecule": {"held_by": "6 bonds between its Cl and the face's Cu and 4 bonds between its Mo and the face's Cu", "shortest_distances_Å": {"its Cl to the face's Cu": 2.28, "its Mo to the face's Cu": 2.75}, "its_most_stretched_bond": "Mo–Cl, by 14%", "bader_charge_of_the_bound_molecule_e": -1.25, "binding_energy_eV": {"r²SCAN+rVV10": -4.44, "rev-vdW-DF2": -3.18, "optB88-vdW": -3.24, "spread": "1.26 eV (28%)"}, "vibrations": "calculated", "desorption": {"log10_prefactor_per_second_at_400_C": 17.2, "log10_rate_constant_per_second": {"r²SCAN+rVV10": [-24.3, -15.0, -9.2], "rev-vdW-DF2": [-12.1, -5.5, -1.4], "optB88-vdW": [-12.7, -6.0, -1.8], "spread": [12.2, 9.5, 7.8]}}}, "fastest_reaction_by_r²SCAN+rVV10_at_400_C": {"equation": "MoCl₅ → MoCl₄* + Cl*", "doubts": ["Some of these results are doubtful; see the notes after them."], "sort": "scission of its Mo–Cl bond", "lengths_at_its_top_Å": {"Mo–Cl, parting": 3.61}, "bader_charge_of_the_gas's_atoms_at_its_end_e": -1.66, "reaction_energy_eV": {"r²SCAN+rVV10": -4.84, "rev-vdW-DF2": -3.41, "optB88-vdW": -3.47, "spread": "1.43 eV (30%)"}, "vibrations": "calculated", "log10_prefactor_per_second_at_400_C": 12.9, "notes_on_the_results": {"doubts": ["By r²SCAN+rVV10 at 400 °C its product mostly falls back, so its rate rests on the assumed further step, and would be higher if that is quicker, as when its parts move apart on the metal or one of them desorbs.", "Its saddle is very loose, or another motion's."]}}}, "SiO₂": {"cell": "1.45 nm², 101 atoms before the gas, 1×1 k-points and 540 eV", "whole_molecule": {"held_by": "1 bond between its Mo and the face's O and 1 hydrogen bond between its Cl and the face's H", "shortest_distances_Å": {"its Mo to the face's O": 2.28, "its Cl to the face's H": 2.11}, "bader_charge_of_the_bound_molecule_e": -0.04, "binding_energy_eV": {"r²SCAN+rVV10": -1.08, "rev-vdW-DF2": -0.9, "optB88-vdW": -1.18, "HSE06-D3(BJ)": -1.15, "spread": "0.28 eV (26%)"}, "vibrations": "calculated", "desorption": {"log10_prefactor_per_second_at_400_C": 17.6, "log10_rate_constant_per_second": {"r²SCAN+rVV10": [8.3, 10.4, 11.7], "rev-vdW-DF2": [10.0, 11.7, 12.8], "optB88-vdW": [7.4, 9.7, 11.1], "HSE06-D3(BJ)": [7.6, 9.9, 11.3], "spread": [2.0, 1.7]}}}, "fastest_reaction_by_r²SCAN+rVV10_at_400_C": {"equation": "O–H* + MoCl₅ → O–MoCl₄* + HCl", "doubts": ["Some of these results are doubtful; see the notes after them."], "sort": "exchange of its Cl with the face's O–H", "lengths_at_its_top_Å": {"O–H, parting": 1.83, "H–Cl, forming": 1.31, "Mo–O, forming": 1.96}, "reaction_energy_with_the_by_product_in_the_gas_eV": {"r²SCAN+rVV10": -0.2, "rev-vdW-DF2": -0.15, "optB88-vdW": -0.4, "HSE06-D3(BJ)": -0.35, "spread": "0.25 eV (125%)"}, "the_same_with_the_product_settled_to_a_lower_form_which_the_rates_do_not_use_eV": {"r²SCAN+rVV10": -0.67, "rev-vdW-DF2": -0.5, "optB88-vdW": -0.65, "HSE06-D3(BJ)": -0.72, "spread": "0.22 eV (33%)"}, "desorption_barrier_of_the_by_product_eV": {"r²SCAN+rVV10": 0.34, "rev-vdW-DF2": 0.31, "optB88-vdW": 0.4, "HSE06-D3(BJ)": 0.37, "spread": "0.09 eV (26%)"}, "vibrations": "calculated", "log10_prefactor_per_second_at_400_C": 13.3, "notes_on_the_results": {"doubts": ["Another proposed path, which might be lower, came to nothing in DFT."]}}, "other_reactions": [{"equation": "MoCl₅ → MoCl₄* + Cl*", "no_result": "DFT followed it, but its top, its product or its rate was unsound, so its values are left out. As calculated it wasn't clearly faster than those that are given, though it might be."}]}}, "inhibitor_on_the_clean_surfaces": {"Cu(100)": {"cell": "1.01 nm², 64 atoms before the gas, 4×4 k-points and 510 eV", "whole_molecule": {"held_by": "3 bonds between its C and the face's Cu and 1 bond between its N and the face's Cu", "shortest_distances_Å": {"its N to the face's Cu": 2.22}, "bader_charge_of_the_bound_molecule_e": -0.14, "binding_energy_eV": {"r²SCAN+rVV10": -1.43, "rev-vdW-DF2": -0.93, "optB88-vdW": -0.91, "spread": "0.52 eV (36%)"}, "vibrations": "calculated", "desorption": {"log10_prefactor_per_second_at_400_C": 17.4, "log10_rate_constant_per_second": {"r²SCAN+rVV10": [4.4, 7.4, 9.2], "rev-vdW-DF2": [9.2, 11.1, 12.2], "optB88-vdW": [9.5, 11.3, 12.4], "spread": [5.1, 3.9, 3.2]}}}, "fastest_reaction_by_r²SCAN+rVV10_at_400_C": {"equation": "aniline → NHPh* + H*, by N–H scission", "doubts": ["Some of these results are doubtful; see the notes after them."], "sort": "scission of its N–H bond", "lengths_at_its_top_Å": {"N–H, parting": 1.69}, "bader_charge_of_the_gas's_atoms_at_its_end_e": -0.92, "reaction_energy_eV": {"r²SCAN+rVV10": -1.32, "rev-vdW-DF2": -0.63, "optB88-vdW": -0.55, "spread": "0.77 eV (58%)"}, "vibrations": "calculated", "log10_prefactor_per_second_at_400_C": 13.0, "notes_on_the_results": {"doubts": ["By r²SCAN+rVV10 at 400 °C its H could return within a second, so its rate holds only if that H is carried off."]}}, "other_reactions": [{"equation": "aniline → C₆H₆N* + H*, by C–H scission", "r²SCAN+rVV10": {"reaction_energy_eV": -0.84}}]}, "SiO₂": {"cell": "1.45 nm², 101 atoms before the gas, 1×1 k-points and 540 eV", "whole_molecule": {"held_by": "1 hydrogen bond between its N and the face's H", "shortest_distances_Å": {"its N to the face's H": 1.73}, "bader_charge_of_the_bound_molecule_e": 0.11, "binding_energy_eV": {"r²SCAN+rVV10": -1.13, "rev-vdW-DF2": -1.03, "optB88-vdW": -1.3, "HSE06-D3(BJ)": -1.16, "ωB97M-V": -1.17, "spread": "0.27 eV (24%)"}, "vibrations": "calculated", "desorption": {"log10_prefactor_per_second_at_400_C": 17.1, "log10_rate_constant_per_second": {"r²SCAN+rVV10": [7.5, 9.6, 11.0], "rev-vdW-DF2": [8.5, 10.4, 11.6], "optB88-vdW": [5.8, 8.4, 9.9], "HSE06-D3(BJ)": [7.2, 9.4, 10.8], "ωB97M-V": [7.1, 9.4, 10.8], "spread": [2.7, 2.0, 1.7]}}}, "fastest_reaction_by_r²SCAN+rVV10_at_400_C": {"equation": "OH* + aniline → NHPh* + H₂O", "doubts": ["Some of these results are doubtful; see the notes after them."], "sort": "condensation of its N–H with the face's O–H group", "lengths_at_its_top_Å": {"N–H, parting": 1.34, "O–H, parting": 1.34, "Si–N, forming": 1.85, "H–O, forming": 1.18}, "desorption_barrier_of_the_by_product_eV": {"r²SCAN+rVV10": 0.5, "rev-vdW-DF2": 0.38, "optB88-vdW": 0.46, "HSE06-D3(BJ)": 0.39, "ωB97M-V": 0.47, "spread": "0.12 eV (24%)"}, "vibrations": "calculated", "log10_prefactor_per_second_at_400_C": 11.8, "notes_on_the_results": {"doubts": ["An approximate top stands in for its transition state, so its rate is rough.", "Its top is a saddle that a separate search of ours found, and wasn't converged again here."]}}, "other_reactions": [{"equation": "aniline → NHPh* + H*, by N–H scission, opening one of the face's Si–O bonds", "r²SCAN+rVV10": {"reaction_energy_eV": -0.46}, "notes_on_the_results": {"doubts": ["At 400 °C its product mostly falls back."]}}]}}, "inhibitor_layers": {"Cu(100)": {"form": "a layer of C₆H₆N from aniline, held by N–Cu and C–Cu bonds (aniline → C₆H₆N* + ½ H₂)", "molecules_in_the_cell": 4, "molecules_per_nm2": 3.9, "height_Å": 5.8, "bonds_to_the_face": {"N–Cu": {"for_each_molecule": 2.0, "mean_Å": 2.01}, "C–Cu": {"for_each_molecule": 0.2, "mean_Å": 2.32}}, "share_of_the_face_hidden_from_above": 0.94, "widest_opening_from_above_Å": 1.2, "widest_opening_with_one_missing_Å": 2.9, "energy_of_adding_the_first_eV": {"r²SCAN+rVV10": -0.98, "rev-vdW-DF2": -0.5, "optB88-vdW": -0.54, "spread": "0.48 eV (49%)"}}, "SiO₂": {"form": "a layer of C₆H₆N from aniline, held by N–Si bonds, in place of some of the face's OH (aniline + OH* → C₆H₆N* + H₂O)", "molecules_in_the_cell": 5, "molecules_per_nm2": 3.4, "height_Å": 3.9, "bonds_to_the_face": {"N–Si": {"mean_Å": 1.7}}, "hydrogen_bonds": {"the face's O–H to its N": {"for_each_molecule": 0.2, "mean_Å": 1.78}, "its N–H to the face's O": {"for_each_molecule": 0.2, "mean_Å": 2.17}}, "share_of_the_face_hidden_from_above": 0.81, "widest_opening_from_above_Å": 3.2, "widest_opening_with_one_missing_Å": 4.3, "energy_of_adding_the_first_eV": {"r²SCAN+rVV10": 0.11, "rev-vdW-DF2": 0.12, "optB88-vdW": -0.07, "HSE06-D3(BJ)": -0.05, "ωB97M-V": 0.0, "spread": "0.19 eV (173%)"}, "notes_on_the_results": {"doubts": ["By r²SCAN+rVV10 this form wouldn't be taken up in 100 s at 100 Pa and then stay for a second, between 100 and 300 °C, so the layer may not form.", "At 200 °C, with the inhibitor at 100 Pa and what it gives off at 0.1 Pa, this layer's free energy is about 0.4 eV a cell above that of a layer of 1 molecule, by r²SCAN+rVV10 and a lone molecule's thermal terms. So it would fill only with more of the inhibitor, or less of that gas."]}}}, "precursor_on_a_full_layer": {"Cu(100)": {"cell": "1.01 nm², with 116 atoms in the slab and its layer, 2×2 k-points and a cutoff of 510 eV", "doubts": ["Some of these results are doubtful; see the notes after them."], "whole_molecule": {"held_by": "the charge that it has traded with the surface, with no bond or hydrogen bond, going by distances", "shortest_distances_Å": {"its Cl to an inhibitor's H": 2.68}, "bader_charge_of_the_bound_molecule_e": -0.6, "binding_energy_eV": {"r²SCAN+rVV10": -1.28, "rev-vdW-DF2": -1.01, "optB88-vdW": -1.25, "spread": "0.27 eV (21%)"}, "vibrations": "estimated", "desorption": {"log10_prefactor_per_second_at_400_C": 16.8, "log10_rate_constant_per_second": {"r²SCAN+rVV10": [5.9, 8.4, 9.9], "rev-vdW-DF2": [8.5, 10.4, 11.6], "optB88-vdW": [6.2, 8.6, 10.1], "spread": [2.0, 1.7]}}}, "notes_on_the_results": {"doubts": ["The whole precursor also has a lower state between the inhibitors. In r²SCAN+rVV10 it lies at -1.77 eV from the gas, and a held structure on that way in at -0.17. The rates don't wait in it, and so may be too high where it's cool.", "The bound precursor is partly or wholly an ion, with no bond to the face or the layer. Such ions repel, so this binding holds only for about one to a cell, and doesn't show that they would fill the sites. No hybrid checked that transfer of charge, which semilocal functionals tend to overstate."]}}, "SiO₂": "It wasn't calculated, since this layer isn't shown to stay at any of these temperatures, by any of the methods."}, "precursor_on_a_layer_with_one_molecule_missing": {"Cu(100)": {"cell": "1.01 nm², with 103 atoms in the slab and its layer, 2×2 k-points and a cutoff of 510 eV", "doubts": ["Some of these results are doubtful; see the notes after them."], "whole_molecule": {"held_by": "bonding of its Mo to an inhibitor's N and bonding of its Cl to the face's Cu", "shortest_distances_Å": {"its Cl to the face's Cu": 2.3, "its Mo to an inhibitor's N": 2.17}, "height_of_its_Mo_above_the_undisturbed_layer's_highest_heavy_atom_Å": -1.7, "bader_charge_of_the_bound_molecule_e": -1.07, "binding_energy_eV": {"r²SCAN+rVV10": -3.8, "rev-vdW-DF2": -2.94, "optB88-vdW": -3.21, "spread": "0.86 eV (23%)"}, "vibrations": "estimated", "desorption": {"log10_prefactor_per_second_at_400_C": 17.6, "log10_rate_constant_per_second": {"r²SCAN+rVV10": [-18.3, -10.3, -5.2], "rev-vdW-DF2": [-10.0, -3.8, 0.1], "optB88-vdW": [-12.6, -5.9, -1.6], "spread": [8.3, 6.5, 5.3]}}}, "reactions": "No further reaction was searched, since in the learned potential the precursor reacts freely with the face itself. The products of scission of its Mo–Cl bond didn't keep their bonds as DFT relaxed them.", "notes_on_the_results": {"doubts": ["The search moved inhibitors by up to 3.5 Å across the face, and the energies include that. No barrier to those moves was calculated, so the layer may block more than this shows."]}}, "SiO₂": "It wasn't calculated, since this layer isn't shown to stay at any of these temperatures, by any of the methods."}, "comparison": {"about": "These are calculated steps on ideal slabs, and no forecast of whether or where a film grows, even where the methods agree. A rule that we built on such steps called 22 of 50 published cases of selective deposition rightly (44%), where always saying “no selectivity” gets 25. What follows comes from the same states as the rates above. The precursor's uptake is how often an empty site gains it for at least a second. Where the bound molecule stays that long, every collision is assumed to count, less any that a calculated saddle before that state turns back. Otherwise it's the collisions times the chance of its likeliest reaction that leaves its central atom there. It has a range where a product can fall back or carry that atom off, or where the whole molecule, if it ignored its neighbours, would fill most sites but leaves within a second, as the further step that uses that state up takes a second or no time. Where r²SCAN+rVV10 has a by-product leave within that second, its calculated exit is the further step, and gives no range. By our own criterion the inhibitor stays where a lone molecule takes the layer's form within 100 s at 100 Pa, and then can't return to the gas within a second. A form that loses an H to a metal, or an acidic one to a bare metallic nitride's N or a metal's adsorbed O (whose hop to the metal is assumed), stays instead unless it's over 0.2 eV uphill in free energy, with that H adsorbed or gone as H₂ at 0.1 Pa, and always where we lack the H's energy. The layer is then taken to be complete, unless heat removes one of its molecules, or takes one over the top of a scission on a metal (other than a β hydrogen's), within a second, which may only thin it, and the precursor then has no rate. Nor has it where a form that wouldn't last crosses such a top, or loses one of two fragments other than H, sooner than it returns to the gas. Otherwise, where no form stays the surface is taken to be clean, though a few molecules may still break there, and where only another form does, whose layer wasn't calculated, the precursor has no rate. A layer is full by our own cut-off on what a further molecule gains, and a missing molecule's site is as it was before the inhibitor came. Further bonds, cross-links and reactions of a molecule's leftover ligands are left out, and only a few sorts of loss were searched. A form that has given off a by-product is assumed not to return, though on a hydroxylated oxide it might, by taking a neighbouring OH's proton.", "the_inhibitor's_fate": {"Cu(100)": {"note": "These leave out its decomposition, which has no calculated rate.", "r²SCAN+rVV10": ["stays unless it decomposes", "stays unless it decomposes", "stays but may not fill its layer"], "rev-vdW-DF2": ["stays unless it decomposes", "doesn't stay", "doesn't stay"], "optB88-vdW": ["stays unless it decomposes", "doesn't stay", "doesn't stay"]}, "SiO₂": {"r²SCAN+rVV10": ["reacts too slowly to stay", "reacts too slowly to stay", "reacts too slowly to stay"], "rev-vdW-DF2": ["reacts too slowly to stay", "reacts too slowly to stay", "reacts too slowly to stay"], "optB88-vdW": ["reacts too slowly to stay", "reacts too slowly to stay", "reacts too slowly to stay"], "HSE06-D3(BJ)": ["reacts too slowly to stay", "reacts too slowly to stay", "reacts too slowly to stay"], "ωB97M-V": ["reacts too slowly to stay", "reacts too slowly to stay", "reacts too slowly to stay"]}}, "log10_of_the_precursor's_uptake_on_Cu(100)_over_that_on_SiO₂": {"without the inhibitor": {"r²SCAN+rVV10": [1.0, 1.8], "rev-vdW-DF2": [2.0, 2.5, 2.8], "optB88-vdW": [0.0, 0.4, 1.0]}}, "at_400_C": {"the inhibitor": "By r²SCAN+rVV10, on Cu(100) the inhibitor stays unless it decomposes, and on SiO₂ it reacts too slowly to stay. On Cu(100) the layer's form lasts only if the H that it loses is carried off. On Cu(100) no rate is given for the layer's loss by heat or H₂. On SiO₂ the inhibitor would react in about 10^3.9 s, so a longer dose or a slightly lower barrier would leave some of it. On SiO₂ the inhibitor's own barrier is rough, as its top is no saddle. By rev-vdW-DF2 and optB88-vdW, on Cu(100) it doesn't stay.", "without the inhibitor": "By r²SCAN+rVV10, on Cu(100) the precursor binds by 4.4 eV and stays, and is assumed to be taken up at every collision, which is an upper limit, as any barrier on its way in is left out. On SiO₂ the precursor is taken up by reacting (O–H* + MoCl₅ → O–MoCl₄* + HCl), at about 10^2 s⁻¹. On SiO₂ that reaction may have an easier way than the one that is given, so the rate may be too low. Its calculated uptake is at least tenfold faster on Cu(100) by r²SCAN+rVV10 and rev-vdW-DF2, but within tenfold on the two by optB88-vdW. It's over 1 s⁻¹ on both by all 3 methods."}}, "run_times": {"about": "Measured hours of all the calculations that this pair draws on, most of which other records share. A card is a GPU.", "programs": ["dft", "dft", "PET-MAD-S 1.6.0", "simple-dftd3 1.7"], "r²SCAN+rVV10": {"core_hours": 1017.38}, "rev-vdW-DF2": {"core_hours": 89.05}, "optB88-vdW": {"core_hours": 105.19}, "HSE06-D3(BJ)": {"core_hours": 4.04, "card_hours": 0.14}, "ωB97M-V": {"core_hours": 6.77, "card_hours": 0.16}, "searches, and other runs": {"core_hours": 298.84, "card_hours": 0.19}}}